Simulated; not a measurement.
{"formula": "C12H10Cl2N2", "space_group": "P2_1/c", "property": "Bader charges", "method": {"name": "r²SCAN+rVV10, with Bader's analysis of the density", "program": "our DFT code", "known_error": "In our tests on over 100 crystals, our DFT code's and VASP's mean charges of an element differed by 0.01 e in the median, and by about 0.3 e at most, in perchlorates, where our DFT code's match a calculation with all the electrons."}, "notes": ["Sites are numbered by element in the order of the structure's list, and are given only where an element's atoms differ by 0.05 e or more.", "A Bader charge is not an oxidation state: in a salt it's usually smaller, and in an alloy it also counts how the atoms share the space.", "Our own script averages the atoms' charges, and gives any maximum of the density on a bond between two like atoms of a non-metal or metalloid to those atoms.", "The remaining notes are on the crystal's structure and ground state.", "In a crystal of molecules, the gap in r²SCAN+rVV10 was typically 35 to 45% narrower than by G₀W₀ in our tests."], "values": {"mean_charges_e": {"C": 0.19, "H": 0.09, "N": -1.29, "Cl": -0.31}, "charges_of_unlike_sites_e": {"C1": 0.56, "C2": -0.03, "C3": -0.04, "C4": 0.59, "C5": -0.04, "C6": 0.09}, "mean_basin_volumes_Å3": {"C": 9.7, "H": 6.0, "N": 15.6, "Cl": 29.4}}, "structure": {"cell": {"a": 11.689, "b": 4.246, "c": 10.745, "beta": 92.98}, "sites": [["C", "4e", 0.0546, 0.0189, 0.4688], ["C", "4e", 0.0604, 0.2094, 0.3634], ["C", "4e", 0.1636, 0.2344, 0.3063], ["C", "4e", 0.2445, 0.6142, 0.962], ["C", "4e", 0.2576, 0.068, 0.3558], ["C", "4e", 0.3421, 0.7001, 0.5191], ["H", "4e", 0.0156, 0.6671, 0.6713], ["H", "4e", 0.1708, 0.118, 0.7245], ["H", "4e", 0.312, 0.4889, 0.5641], ["H", "4e", 0.3399, 0.0789, 0.314], ["H", "4e", 0.4061, 0.6444, 0.4525], ["N", "4e", 0.1456, 0.6375, 0.0179], ["Cl", "4e", 0.418, 0.5768, 0.1428]], "relaxed_in": "r²SCAN+rVV10", "starting_structure": "a measured one from the Crystallography Open Database"}, "ground_state": {"method": "r²SCAN+rVV10", "program": "our DFT code", "energy_above_hull_meV_per_atom": 293, "magnetic_order": "none"}, "run_times": {"this_property": ["Our DFT code, r²SCAN+rVV10 single point with Bader charges (52 atoms, 84 k-points): 61 s on 16 vCPUs (Intel Xeon)."]}}